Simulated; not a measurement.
{"formula": "BaZrZnAs3", "space_group": "P2_1/m", "property": "optical response and colour of a metal", "method": {"name": "r²SCAN+rVV10", "program": "dft", "known_error": "In our tests on 21 metals, its reflectance near 633 nm missed the measured one by 4 percentage points in the median, but by 19 to 28 in copper, TiN and AuAl₂, and in an earlier test by 38 in VN."}, "notes": ["The spectrum is that of independent particles, without local fields or spin–orbit coupling. The free electrons' damping isn't calculated, but taken as 0.1 eV. The transitions between bands are smeared by 0.1 eV, and their lifetimes, which would smooth peaks and dips, are left out.", "A reflectance is a flat surface's at normal incidence, and the colour is that of its mirror reflection in daylight. They and ε are means over polarisations. The film is free-standing and has that mean ε, and the sunlight is AM1.5G. The sphere is far smaller than the wavelength, and a value for a range is a mean over photon energy. The dip is the lowest clear local minimum from 390 to 750 nm, and its place is only rough.", "The lowest plasmon is taken as the first energy at which ε₁ rises through zero with an ε₂ under 2, or under 5 if that zero is sharp. The strongest peak of energy loss can lie far higher. Over 8 eV ε₁ often grazes zero, so the plasmon can be many eV wide, and another zero could have counted. Its energy hasn't been tested against measurement."], "values": {"unscreened_plasma_energy_of_free_electrons_eV": 2.6, "least_unscreened_plasma_energy_over_polarisations_eV": 1.4, "polarisation_of_plasmon_and_onset": "in the direction in which the crystal conducts best", "lowest_plasmon_eV": 12.12, "interband_onset_eV": null, "reflectance_percent": {"450 nm": 31, "550 nm": 33, "633 nm": 39, "650 nm": 40}, "permittivity_at_633_nm": {"ε1": 3.0, "ε2": 8.8}, "dip_in_reflectance": {"wavelength_nm": 460, "reflectance_percent": 31}, "interband_ε2": {"0.5 eV": 27, "0.75 eV": 19, "1 eV": 13, "1.25 eV": 11, "1.5 eV": 10, "2 eV": 8.0, "3 eV": 7.7, "5 eV": 11}, "colour_CIELAB": {"L*": 65, "a*": 4, "b*": 4, "C*": 6}, "sunlight_absorbed_by_an_opaque_piece_percent": 59, "daylight_through_a_10_nm_film_percent": 50, "width_of_hyperbolic_range_eV": 0.0, "absorption_of_a_small_sphere_in_water_um2_per_um3": {"400 to 700 nm": 16, "700 to 1350 nm": 7.2}, "mean_interband_ε2_from_800_to_2500_nm": 16}, "structure": {"cell": {"a": 8.609, "b": 4.013, "c": 9.383, "beta": 111.94}, "sites": [["Ba", "2e", 0.2217, 0.25, 0.2498], ["Zr", "2e", 0.6789, 0.25, 0.1404], ["Zn", "2e", 0.0908, 0.25, 0.6], ["As", "2e", 0.1081, 0.25, 0.8679], ["As", "2e", 0.5285, 0.25, 0.8329], ["As", "2e", 0.7636, 0.25, 0.4552]], "relaxed_in": "r²SCAN+rVV10", "starting_structure": "a calculated one from the Alexandria database"}, "ground_state": {"method": "r²SCAN+rVV10", "program": "dft", "energy_above_hull_meV_per_atom": 92, "magnetic_order": "none"}, "notes_on_the_results": {"notes": ["The free electrons' plasma energy is 2.60 eV (3.1 at 55° from c, 3.0 along b and 1.4 at 33° from a). The plasmon is given for light polarised in the direction in which the crystal conducts best. That polarisation's ε₁ first rises through zero at 2.21 eV, but with an ε₂ of 6.6 that is too damped to count as a plasmon. The lowest zero that is sharp, or has little loss, is the plasmon at 12.12 eV.", "Up to 8 eV, the mean ε₂ of the transitions between bands has a local peak of 12 at 4.6 eV. For light polarised in the direction in which the crystal conducts best, the ε₂ of the transitions between bands is already over 1 at 0.3 eV, the lowest energy that is looked at, so no onset is given. A clear window, in which it stays under 1 just above the plasmon, is looked for only where the plasmon lies under 5 eV.", "At 633 nm, by axis, ε is −3.6 + 10i at 50° from c, 3.0 + 8.1i along b and 9.6 + 8.1i at 28° from a. Depending on the polarisation, the reflectance runs from 33 to 51%, a contrast of 18 points.", "The absorption of a small sphere of it in water has no strong, clear peak between 0.5 and 5 eV, but rises to 47 μm² per μm³ by 5 eV. The sphere's plasmon needs ε₁ near −3.5 and a small ε₂.", "From 0.37 eV to 2.22 eV, ε₁ is negative for one polarisation and positive for another, and that is the widest of several such stretches. But to count as hyperbolic it has to be larger in size than ε₂ in both, and no such range is 0.05 eV wide. Within that stretch it comes nearest at 0.96 eV, where ε is −13 + 24i at 53° from c and 7.3 + 5.2i at 32° from a."]}, "run_times": {"this_property": ["r²SCAN+rVV10 single point with independent-particle optics (12 atoms, 216 k-points, 108-point k-mesh for the optics, 184 bands, k·p interpolation between the k-points): 51 s on 16 vCPUs (AMD EPYC)."]}}